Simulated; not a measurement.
{"formula": "Co2FeF8", "space_group": "Fmm2", "property": "refractive index and optical absorption", "method": {"name": "r²SCAN+U by independent particles, moved to HSE06's gap, without excitons, local fields, phonons or spin–orbit coupling", "program": "dft", "known_error": "We have no test on magnets, and in our tests on 54 other crystals with direct gaps over 1.2 eV, it missed the refractive index measured below the gap by 3% on average."}, "notes": ["The onsets share the error of HSE06's gap. In our tests on 44 magnetic insulators of 3d metals, HSE06 missed the measured gap, mostly an edge of absorption, by 0.7 eV on average, and was usually too wide.", "The remaining notes are on the crystal's structure and ground state.", "In our tests on five chlorides and bromides, the gap in r²SCAN with a U was up to 1.5 eV too narrow. We have tested no fluoride, whose gap may be several eV too narrow.", "r²SCAN+U can choose the wrong magnetic order, or give one to a crystal that really has none.", "With a U, an order of the d orbitals can distort a crystal far more than it really does."], "caution": "Some of these results are doubtful; see the notes after them.", "values": {"refractive_index_at_long_wavelengths": 1.72, "electronic_permittivity": 2.97, "refractive_index_at_589_nm": 1.81, "refractive_index_at_589_nm_by_polarisation": {"along a": 1.73, "along b": 1.84, "along c": 1.86}, "birefringence_at_long_wavelengths": 0.076, "birefringence_at_589_nm": 0.122, "abbe_number": null, "onset_of_direct_absorption_at_1_per_μm_eV": 2.06, "onset_above_band_gap_eV": 0.04, "onset_of_direct_absorption_at_10_per_μm_eV": 4.26, "direct_absorption_at_589_nm_per_μm": 1.2, "efficiency_of_an_ideal_solar_cell_0.5_μm_thick_by_direct_absorption_percent": 7.9}, "structure": {"cell": {"a": 6.49, "b": 6.65, "c": 11.134}, "sites": [["Co", "4a", 0, 0, 0], ["Co", "4a", 0, 0, 0.3407], ["Fe", "4a", 0, 0, 0.6459], ["F", "8c", 0, 0.2098, 0.1235], ["F", "8c", 0, 0.2122, 0.8904], ["F", "8d", 0.1998, 0, 0.5039], ["F", "8d", 0.2332, 0, 0.7466]], "relaxed_in": "r²SCAN+U (U = 2.3 eV on Co and 2.5 eV on Fe)", "starting_structure": "a calculated one from the Open Quantum Materials Database"}, "ground_state": {"method": "r²SCAN+U", "program": "dft", "energy_above_hull_meV_per_atom": 62, "magnetic_order": "antiferromagnetic"}, "notes_on_the_results": {"notes": ["Every transition is moved up by 1.01 eV, which makes the least direct gap 2.02 eV, as in HSE06. That is also its band gap.", "The transition across r²SCAN+U's least direct gap is forbidden or nearly so: its Kane energy 2|p|²/m is under 0.01 eV. No transition at that point up to 3.0 eV higher has a mean Kane energy of 1 eV.", "Some polarisation reaches 1 per μm at 2.02 eV, but from 2.31 to 3.16 eV none does, and only at 3.40 eV do they all. By axis, it is first reached at 3.17 eV along a, 3.28 eV along b and 2.02 eV along c. In between, the strongest absorption falls back to 0.00 per μm, at 2.62 eV.", "Up to 9 eV, the mean ε₂, smoothed by 0.1 eV, has peaks of 0.62 at 3.5 eV, 2.3 at 4.5 eV, 2.4 at 5.9 eV and 1.5 at 8.7 eV.", "Light of 589 nm lies above the direct gap, so the index there is the real part of a complex one, which we haven't tested and which can change fast with the wavelength. The mean index rises by 0.0093 from 656 to 486 nm, for an Abbe number of 87.0, which doesn't count, since the crystal absorbs at or near those wavelengths.", "Sunlight (AM1.5G) offers 14.2 mA/cm² above the band gap of 2.02 eV, of which a film 500 nm thick on a mirror, with no reflection at its front, absorbs 5.1. With only the radiative loss of a perfect absorber with that gap, a film's efficiency would be 7.9%. That is as uncertain as the absorption near the edge.", "The shift exceeds the gap that it corrects, so the strength of the absorption near the edge is uncertain. Where that absorption is strong, the index is uncertain too, even at long wavelengths. In a magnet one shift for all transitions is crude, and those within an ion's own shell, which colour many such crystals, are missing.", "A weaker band lies below the main absorption, and the onset at 1 per μm may be either's.", "The remaining notes are on the crystal's structure and ground state.", "The crystal's relaxation began in space group I-4 with 11 atoms in the primitive cell, and didn't keep that symmetry."]}, "run_times": {"this_property": ["HSE06 single point with band energies (22 atoms, 36 k-points, bands at 5 k-points, spin-polarised): 64 s on 16 vCPUs (AMD EPYC).", "r²SCAN+U single point with independent-particle optics (22 atoms, 180 k-points, 193 bands, k·p interpolation between the k-points, spin-polarised): 2.2 min on 16 vCPUs (AMD EPYC).", "r²SCAN+U single point with independent-particle optics (22 atoms, 180 k-points, 1 k-point for the optics, 58 empty bands, spin-polarised): 82 s on 16 vCPUs (AMD EPYC).", "Together these used 74 vCPU-minutes."]}}